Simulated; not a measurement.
{"formula": "BaSm2PtO5", "space_group": "P4/mbm", "property": "point defect", "of": {"defect": "Ba vacancy"}, "method": {"name": "r²SCAN supercell at one k-point, searched from several starting structures in PBEsol, corrected for its size, and set against HSE06's band edges", "program": "VASP 6.6.1, with our DFT code for the band edges and the permittivity, and pydefect 0.10.1 for the correction", "known_error": "This sort of defect wasn't checked systematically, but donors' levels deeper than 0.1 eV were 0.4 eV from measured ones on average, and anion vacancies' 0.6 eV, and localised holes were up to 0.8 eV too deep; formation energies were 0.5 eV off for Schottky and Frenkel pairs, nearly all in halides, and a like calculation of neutral oxygen vacancies was 0.8 eV off."}, "notes": ["Charges from +2 to −2 were calculated, in a supercell of 72 atoms whose images lie 11.1 Å apart. There, at one mean-value k-point, away from Γ, VASP relaxed 22 defect structures with PBEsol, and then, with r²SCAN, the best at each charge that the defect held. A relaxation stops, often at its first step in the second functional, once it is predicted to gain under 4 meV more in the first or 8 meV in the second, and that gain is counted. One that runs out of steps may have up to 50 meV left. The size correction (after Kumagai and Oba) uses a static permittivity of 23 to 24 by axis.", "At a charge of 0 or above, the vacancy's holes can bond the anions around it in many ways. So further starting structures brought those anions together, or moved one towards the empty site. The most promising new structures, if any, were also relaxed in r²SCAN, and count where it finds them clearly lower. A still lower one isn't ruled out.", "In such a compound of Pt, HSE06's gap may be too wide as well as too narrow, and the levels' depths err with it. The edges' error also passes into the formation energies of charged states, and of those with a shallow or localised carrier.", "The remaining notes are on the crystal's structure and ground state.", "Sm is calculated as trivalent, with its 4f electrons held in the core, so their moment and levels are left out. Its PAW file is pslibrary's, regenerated with an added f projector that was set by agreement with VASP.", "Sm's empty 4f level may really lie below the conduction band, and narrow the gap.", "The gap in r²SCAN is usually too narrow, unless a real 4f level lies inside it.", "With spin–orbit coupling a gap in r²SCAN is usually too narrow, so it needn't be nearer the real one than the gap without.", "The ground state's values with spin–orbit coupling are our DFT code's without it, plus the changes that VASP finds in r²SCAN, since our DFT code can't add it with our PAW files that hold 4f electrons in the core."], "caution": "Some of these results are doubtful; see the notes after them.", "structure": {"cell": {"a": 6.683, "c": 5.915}, "sites": [["Ba", "2a", 0, 0, 0], ["Sm", "4h", 0.1734, 0.6734, 0.5], ["Pt", "2d", 0, 0.5, 0], ["O", "2b", 0, 0, 0.5], ["O", "8k", 0.3603, 0.8603, 0.256]], "relaxed_in": "r²SCAN", "starting_structure": "a measured one from the Crystallography Open Database"}, "values": {"host_band_gap_eV": 3.9, "stable_charges": [0, -1, -2], "further_charges_may_be_stable": true, "transition_levels": [{"charges": "0/-1", "above_valence_band_eV": null, "below_conduction_band_eV": null}, {"charges": "-1/-2", "above_valence_band_eV": 0.84, "below_conduction_band_eV": 3.06, "kind": "hole localised at the defect"}], "formation_energy_with_fermi_level_at_valence_band_top_eV": {"0": null, "-1": 3.18, "-2": 4.02}, "formation_energy_with_fermi_level_in_mid_gap_eV": 0.12, "growth_for_these_energies": {"favours_the_defect": "most", "chemical_potentials_from_elements_at_0_K_eV": {"Ba": -4.95}, "in_equilibrium_with": ["solid Sm₂O₃ from the Materials Project", "solid Sm₂Pt₂O₇ from the Materials Project"]}, "opposite_growth": {"chemical_potentials_from_elements_at_0_K_eV": {"Ba": -3.67}, "in_equilibrium_with": ["elemental Pt", "solid Ba₂PtO₃ (structure by analogy)", "solid BaSm₂O₄ from the Materials Project"], "adds_to_formation_energy_eV": 1.28}, "unpaired_electrons": {"-1": 1, "-2": 0}, "capture_of_a_carrier": {"charge_before": -1, "captures": "electron", "zero_phonon_line_eV": 3.06, "relaxation_energy_eV": 0.71, "mean_phonon_energy_meV": 72, "huang_rhys_factor": 9.8, "classical_barrier_to_nonradiative_capture_eV": 1.95, "emission_peak_if_radiative_eV": 2.35, "emission_width_at_300_K_eV": 0.57}}, "ground_state": {"method": "r²SCAN", "program": "our DFT code", "energy_above_hull_meV_per_atom": 0, "magnetic_order_without_4f_moments": "none"}, "notes_on_the_results": {"notes": ["Aligned by the mean electrostatic potential, HSE06's valence-band top lies 0.82 eV below r²SCAN's, and its conduction-band bottom 0.17 eV above r²SCAN's, whose gap is 2.91 eV with the supercell's settings. These values leave out spin–orbit coupling, which narrows the ground state's gap by 0.14 eV. The 4f electrons of Sm are held in the core, so any band edge, level or trapping that they would bring is left out. Unless it is said below, a deep level stays put while those edges move, so its depth changes by that edge's shift.", "The level (0/−1) isn't given: a further hole may well be held like the one before it, but this method can't show how deeply. At the level (−1/−2) the hole is localised on a single Pt (one with 4 O neighbours). Its energy is taken from the orbital that it empties, in the distorted cell with that orbital filled, since r²SCAN would spread it out, and moves with the valence-band top from r²SCAN to HSE06. It isn't known whether the defect can turn positive.", "At a charge of −2, its 10 nearest O (at first 2.96 to 2.99 Å away) move about 0.1 Å outwards, and its 4 nearest Pt (at first 3.34 Å away) move by under 0.05 Å on average. At a charge of −1 the defect has the localised hole. 58% of its orbital is on one Pt, with 31% in all on two O nearby. The Pt's 4 bonds to O, of 2.01 Å, shorten by between 0.00 and 0.09 Å.", "At a charge of −1 the defect can capture an electron from the conduction-band bottom, which frees 3.06 eV. The atoms then move, by 2.2 amu^½ Å in mass-weighted distance, and give 0.71 eV to phonons, so the emission peaks at 2.35 eV. Of that relaxation, 0.24 eV is the correction for the cell's size, mostly for the ions' polarisation beyond it. The motion and its forces are only those within the cell. By the forces that set off that motion, the phonons' mean energy is 72 meV, and so the Huang–Rhys factor is 9.8. That makes the band 0.53 eV wide at half its height in the cold, and 0.57 eV at 300 K. The two states' parabolas cross 2.0 eV up, which is the classical barrier to capture without light. Any error in HSE06's gap passes into these energies. Stiff modes rule the phonons' mean energy, so the Huang–Rhys factor is a lower bound. The electron is taken from its band's edge, though by this method it first traps itself in this crystal, by 0.79 eV, which would lower the zero-phonon line by as much. In our tests in GaN, this method's emission peaks were 0.15 to 0.9 eV too low.", "These further numbers aren't settled. A state at a charge of +1 isn't counted, since this method can't put a further, loosely held hole on the same footing as the trapped first one. If it is counted, then by r²SCAN's own states, at +2, +1, 0, −1 and −2, without the trapped one, (0/−1) lies 0.33 eV inside the valence band, and (+1/−2) lies 0.11 eV above the valence-band top. A carrier in a wide orbital is counted from its band edge there, and moves with it from r²SCAN to HSE06. The energy of so spread a hole depends on the cell. At its one k-point, the perfect crystal's highest filled level lies 0.21 eV below the valence-band top.", "By this method a hole also traps itself in the perfect crystal, by 0.41 eV, so no more than the rest of its depth binds it to the defect.", "These numbers aren't settled, and are only for information. With the Fermi level at the valence-band top, the formation energy came out at 3.12 eV or less at a charge of 0. A bound isn't a run's energy, but that of the next charge with a weakly bound carrier added.", "O₂ is taken as no richer than at 1000 K and 1 bar, and all else is at 0 K. With the Fermi level less than 1.89 eV below the conduction-band bottom its energy is below zero, so it would form until it had pushed the Fermi level back.", "The remaining notes are on the crystal's structure and ground state.", "The ground state's band edges weren't searched for again with spin–orbit coupling, so its gap with that may be too wide."]}, "run_times": {"this_property": ["Our DFT code, r²SCAN single point (18 atoms, 36 k-points): 8 s on 4 vCPUs (AMD EPYC).", "Our DFT code, HSE06 single point with band energies (18 atoms, 36 k-points, bands at 3 k-points): 2.1 min on 16 vCPUs (AMD EPYC).", "Our DFT code, r²SCAN single point with band energies (18 atoms, 5×5×5 k-mesh, bands at 4 k-points): 15 s on 4 vCPUs (AMD EPYC).", "Our DFT code, r²SCAN DFPT Γ-point phonons, permittivity and Born charges with their ground state (18 atoms, 36 k-points, 128-point k-mesh for the field's response in a reduced basis): 4.1 min on 16 vCPUs (AMD EPYC).", "pydefect, finite-size charge corrections, 29 runs: 2 to 3 s each on 4 vCPUs, summing to 73 s.", "Its runs, timed or not, include those on the perfect crystal, and any on an element, but not those behind its hull of competing phases."]}}